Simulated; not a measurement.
{"formula": "TiMnCo2Rh2Al2", "space_group": "P-4m2", "property": "electric field gradients and quadrupole couplings", "method": {"name": "r²SCAN", "program": "dft", "known_error": "In our tests on 74 crystals, none a known magnet or with a U, 83 quadrupole couplings lay typically 10% from the measured ones, but small ones can be far off, and in four salts with nearly degenerate d orbitals Fe's Mössbauer splittings were mostly 1.6 to 3 times too large."}, "notes": ["The gradients are for atoms at rest. Vzz is the tensor's principal value of largest size. A coupling is the size of eQVzz/h, for the isotope's tabulated quadrupole moment Q (Stone, IAEA, INDC(NDS)-0833, 2021). A site's number counts its element's sites in the structure's order.", "The gradients are those of the magnetic state, whose order, uneven filling of the orbitals or slight distortion can give a site a gradient or an asymmetry that the structure's symmetry forbids. Where it makes a site's atoms differ, the largest is given. An NQR line leaves out the hyperfine field of that order, which would split it.", "The remaining notes are on the crystal's structure and ground state.", "r²SCAN puts the magnetic metals Cr, Fe and Co too low in energy beside many of their compounds, so one that has been made can seem unstable, most of all where that element is among its competing phases.", "r²SCAN can give a metal moments that are too large, or that the real one lacks, and can choose the wrong order."], "caution": "Some of these results are doubtful; see the notes after them.", "values": {"sites": {"Ti": {"Vzz_1e21_V_per_m2": 0.34, "asymmetry": 0.0, "isotope": "49Ti", "quadrupole_coupling_size_MHz": 2.02, "highest_NQR_line_MHz": 0.433}, "Mn": {"Vzz_1e21_V_per_m2": -0.37, "asymmetry": 0.0, "isotope": "55Mn", "quadrupole_coupling_size_MHz": 2.94, "highest_NQR_line_MHz": 0.881}, "Co": {"Vzz_1e21_V_per_m2": -1.76, "asymmetry": 0.33, "isotope": "59Co", "quadrupole_coupling_size_MHz": 17.8, "highest_NQR_line_MHz": 3.78}, "Rh": {"Vzz_1e21_V_per_m2": -3.92, "asymmetry": 0.67}, "Al1": {"Vzz_1e21_V_per_m2": 0.33, "asymmetry": 0.0, "Vzz_axis": "along c", "isotope": "27Al", "quadrupole_coupling_size_MHz": 1.18, "highest_NQR_line_MHz": 0.355}, "Al2": {"Vzz_1e21_V_per_m2": -0.27, "asymmetry": 0.0, "Vzz_axis": "along c", "isotope": "27Al", "quadrupole_coupling_size_MHz": 0.952, "highest_NQR_line_MHz": 0.286}}}, "structure": {"cell": {"a": 4.153, "c": 6.002}, "sites": [["Ti", "1a", 0, 0, 0], ["Mn", "1c", 0.5, 0.5, 0.5], ["Co", "2g", 0, 0.5, 0.2507], ["Rh", "2g", 0, 0.5, 0.7514], ["Al", "1b", 0.5, 0.5, 0], ["Al", "1d", 0, 0, 0.5]], "relaxed_in": "r²SCAN", "starting_structure": "a calculated one from the Open Quantum Materials Database"}, "ground_state": {"method": "r²SCAN", "program": "dft", "energy_above_hull_meV_per_atom": 33, "magnetic_order": "ferromagnetic"}, "notes_on_the_results": {"notes": ["By Löwdin's projections, Al1's p orbital along the axis of Vzz holds 0.90 electrons, and the two across it 0.88 each on average; Al2's p orbital along the axis of Vzz holds 0.86 electrons, and the two across it 0.87 each on average. These counts move charge from anions to cations, so they compare only between sites with like neighbours, and to about 0.03 electron. In our tests an imbalance of under 0.2 electron followed the gradient poorly.", "At Ti, Mn, Co and Rh, a coarser mesh of k-points may change the gradient by up to a quarter, or by 0.04 × 10²¹ V/m² where it is small."]}, "run_times": {"this_property": ["r²SCAN single point with electric field gradients, 2 runs (8 atoms, spin-polarised): 27 s (1,694 k-points) and 2.1 min (3,872 k-points) on 16 vCPUs.", "r²SCAN single point (8 atoms, 864 k-points, spin-polarised): 2.7 min on 4 vCPUs (Intel Xeon).", "Together these used 51 vCPU-minutes."]}}